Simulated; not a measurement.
{"formula": "Ga2S3", "space_group": "Cc", "property": "point defect", "of": {"defect": "F on S's site", "site": ["S", "4a", 0.202, 0.0894, 0.6343]}, "method": {"name": "DD-RSH-CAM supercell at one k-point, with the atoms held where r²SCAN left them after a search in PBEsol, and corrected for its size", "program": "VASP 6.6.1, with our DFT code for the band gap and the permittivities, and pydefect 0.10.1 for the correction", "known_error": "Seventeen donors' levels were 0.19 eV from measured ones on average, but the six deeper than 0.1 eV were 0.4 off and the worst 1.7."}, "notes": ["The remaining notes are on the crystal's structure and ground state.", "The gap in r²SCAN is typically 20 to 30% too narrow, by our tests."], "caution": "Some of these results are doubtful; see the notes after them.", "structure": {"cell": {"a": 11.254, "b": 6.459, "c": 7.059, "beta": 121.07}, "sites": [["Ga", "4a", 0, 0.0663, 0], ["Ga", "4a", 0.159, 0.4024, 0.4902], ["S", "4a", 0.0304, 0.4128, 0.1076], ["S", "4a", 0.202, 0.0894, 0.6343], ["S", "4a", 0.3631, 0.4129, 0.117]], "relaxed_in": "r²SCAN", "starting_structure": "a measured one from the Crystallography Open Database"}, "values": {"host_band_gap_eV": 3.52, "stable_charges": [1, -1, -3], "transition_levels": [{"charges": "+1/-1", "above_valence_band_eV": 2.37, "below_conduction_band_eV": 1.15}, {"charges": "-1/-3", "above_valence_band_eV": 3.5, "below_conduction_band_eV": 0.03}]}, "ground_state": {"method": "r²SCAN", "program": "our DFT code", "energy_above_hull_meV_per_atom": 0, "magnetic_order": "none"}, "notes_on_the_results": {"notes": ["Charges from +1 to −3 were calculated, in a supercell of 50 atoms whose images lie 9.7 Å apart. There, at one mean-value k-point, away from Γ, VASP relaxed 20 defect structures with PBEsol, and then, with r²SCAN, the best at each charge that the defect held. A relaxation stops, often at its first step in the second functional, once it is predicted to gain under 4 meV more in the first or 8 meV in the second, and that gain is counted. One that runs out of steps may have up to 50 meV left. The size correction (after Kumagai and Oba) uses a static permittivity of 7.8 to 11.7 by axis. Of three sites it is on the one that is lowest at a charge of +1, by 0.19 and 0.95 eV in PBEsol. Its other charges were started only there, and on another site its levels may differ.", "VASP then ran DD-RSH-CAM on five of the defect's structures and on the perfect cell, with the atoms held. Those are the states that were stable in r²SCAN or might become so, and the hybrid hasn't tested any other charge. The valence-band top is the perfect cell's highest level, moved by r²SCAN's step from its k-point to the true top, and the gap of 3.5 eV is DD-RSH-CAM's by our DFT code. DD-RSH-CAM's share of exact exchange falls from 100% at short range to 18% at long range, which is the inverse of the crystal's electronic permittivity, and is half way between at 0.4 Å.", "As the Fermi level rises through the gap, the defect's charge goes from +1 to −1, then −3. (+1/−1) lies 2.37 eV above the valence-band top and 1.15 eV below the conduction-band bottom. It takes more than one electron at once (negative U), and there the charge 0 lies 0.31 eV higher. (−1/−3) lies 3.50 eV above the valence-band top and 0.03 eV below the conduction-band bottom. It takes more than one electron at once (negative U), and there the charge −2 lies 0.18 eV higher.", "Counting from the valence-band top, the study from r²SCAN's energies, in HSE06's gap of 2.9 eV, has (+1/−1) at 1.87 eV. That puts (+1/−1) 1.08 eV below HSE06's conduction-band bottom.", "At a charge of +1, it has 2 Ga at 1.95 Å, where S had 2 Ga at 2.20 Å, and lies 0.8 Å off the site. At a charge of −1, it has 1 Ga at 1.83 Å, where S had 2 Ga at 2.20 Å, and lies 1.2 Å off the site. At a charge of −3, it has 2 Ga at 2.01 to 2.28 Å, where S had 2 Ga at 2.20 Å, and lies 2.3 Å off the site.", "At a charge of 0, DD-RSH-CAM leaves a force of 0.7 eV/Å, net of any in the perfect cell, on an atom of a localised state that misses being stable by 0.31 eV, so that state might gain up to some tenths of an eV by relaxing.", "That near the conduction-band bottom, and at so high a charge, (−1/−3) may not lie in the gap at all, given the error of the correction for the cell's size.", "At a charge of −3 it has moved so far that it is really an interstitial beside a vacancy. Only the nearest neighbours are listed, so longer bonds may be left out."]}, "run_times": {"this_property": ["Our DFT code, r²SCAN DFPT permittivity and Born charges with their ground state (10 atoms, 72 k-points, further k-points of its own for the field's response): 23 s on 16 vCPUs (AMD EPYC).", "Our DFT code, RPA@r²SCAN dielectric matrix at one q-point with its ground state (10 atoms, 4 k-points, 917 empty bands, 150 eV screening cutoff): 17 s on 16 vCPUs (AMD EPYC).", "Our DFT code, DD-RSH-CAM single point (10 atoms, 48 k-points): 87 s on 16 vCPUs (Intel Xeon).", "Our DFT code, DD-RSH-CAM's screened stand-in single point with band energies (10 atoms, 48 k-points, bands at 3 k-points): 78 s on 16 vCPUs (AMD EPYC).", "Our DFT code, r²SCAN single point (10 atoms, 48 k-points): 10 s on 4 vCPUs (AMD EPYC).", "Our DFT code, HSE06 single point with band energies (10 atoms, 48 k-points, bands at 3 k-points): 65 s on 16 vCPUs (AMD EPYC).", "Our DFT code, r²SCAN single point with band energies (10 atoms, 100 k-points, bands at 4 k-points): 10 s on 4 vCPUs (AMD EPYC).", "Our DFT code, r²SCAN DFPT Γ-point phonons, permittivity and Born charges with their ground state (10 atoms, 72 k-points, further k-points of its own for the field's response): 42 s on 16 vCPUs (AMD EPYC).", "pydefect, finite-size charge corrections, 25 runs: 2 to 4 s each on 4 vCPUs, summing to 64 s.", "Its runs, timed or not, include those on the perfect crystal, and the semilocal search for the defect's structures."]}}